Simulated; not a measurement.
{"material": "amorphous SiO₂/largely crystalline HfO₂ with an oxide layer of 50% Dy and 50% P", "family": "dipole layers between amorphous silica and largely crystalline hafnia", "design": {"dopant": "Dy", "codopant": "P", "share": 50}, "added_cations_1e14_per_cm2": {"Dy": 3.63, "P": 3.63}, "method": "Learned potentials made this structure. NEP89 quenched the two films, and PET-MAD relaxed them, and then, with every mass set to 25 u, melted the middle of the stack at 5000 K, held it at 3200 K for 4.5 ps, cooled it to 1400 K in 9 ps and then to 100 K, and relaxed it. r²SCAN in our DFT code at 500 eV (PAW, Γ point, dipole correction) then relaxed it for up to 12 steps, towards 0.12 eV/Å. Atoms tagged 0 stayed where the potentials put them, and those tagged 2 moved as one body. The undoped stacks' and crystalline oxides' values were calculated beforehand in our DFT code, with the same PAW files. A threshold shift is the vacuum step of a blank, which is the same stack with a layer of HfO₂, less this stack's. The learned potential is poor for open 4f shells, so it melted Y in place of Dy, and only the DFT relaxation tells the two apart. There Dy is trivalent, with its 4f electrons held in the core, so their levels are left out of the gap. In trials with P alone, no chain of bonds joined the silica to the hafnia in 3 of 16 cells. The shift of such a cell is that of two separate faces with the oxide between them, and not of a bonded gate stack.", "check_against_measurements": "This method missed its check: for six elements, differences between mean shifts were 0.32 V off, where 0.25 was allowed and predicting no change gives 0.44. That supports a large change's direction, and not its size. The other quantities are unchecked. Measured with Dy alone, in other stacks: about −0.25 V from a 1 nm cap, of which an unknown share reached the interface (Van Elshocht et al., Journal of Vacuum Science and Technology B 27, 209, 2009). No measured shift was compared for P.", "limits": "There is no silicon channel, gate metal or fixed charge, and the layer was put at the interface by hand. The potentials have no explicit long-range electrostatics. PET-MAD's energies favour large dipoles more than r²SCAN's do, so it probably exaggerates differences between layers. The slab's free faces can set its gap. The melt's height is fixed by an assumed volume for each oxide, which the added thickness mostly repeats.", "note": "This is one small glass. Its step scatters from glass to glass by 0.6 to 1.2 V, depending on the layer, so only the mean of many is a prediction. A state's shares are as our DFT code divides it among the atoms, and another division would give other shares.", "caution": "Some of these results are doubtful; see the notes after them.", "zero_of_the_shifts": "The blank only adds HfO₂ to HfO₂, which should shift nothing, yet its vacuum step lies 0.26 ± 0.05 V from that of the stack with no layer, for an unknown cause. So the zero of these shifts is unsure by about that much, and those from the blank were mostly more negative than the measured ones. This layer's mean shift is negative from the blank and positive from the stack with no layer, so the calculation doesn't show which way it moves a threshold.", "threshold_shift_of_all_cells_V": {"mean": -0.204, "standard_error": 0.08, "cells": 128, "mean_from_the_stack_with_no_layer": 0.061}, "r2SCAN": {"vacuum_step_hafnia_less_silica_eV": -1.85, "slab_gap_eV": 3.804, "highest_filled_state_shares": {"Si": 0.0, "O": 0.96, "Hf": 0.0, "Dy": 0.02, "P": 0.01}, "lowest_empty_state_shares": {"Si": 0.0, "O": 0.4, "Hf": 0.6, "Dy": 0.0, "P": 0.0}, "threshold_shift_V": 0.431, "largest_force_left_eV_per_angstrom": 0.238, "dopants": {"Dy": {"effective_coordination_number": 4.87, "oxygen_bond_angstrom": 2.264, "share_of_its_oxygens_on_Si": 0.24, "share_of_its_oxygens_on_Hf": 0.41}, "P": {"effective_coordination_number": 3.91, "oxygen_bond_angstrom": 1.543, "share_of_its_oxygens_on_Si": 0.25, "share_of_its_oxygens_on_Hf": 0.25}}, "Si_O_Si_bridges": 44, "oxygens_on_one_Si": 8, "O_O_bonds": 0}, "structure_from_the_learned_potentials": {"cell_angstrom": [10.5, 10.5, 30.0], "elements": "Si O O Si Si Si Si O O Si Si O Si O O O O O O Si O O Si O O O O Si O Si O Si O O O O O O Si O O O Si O Si O Si Si O Si O Si Si O O Si O O O O O O O Si O Si O O O O O O O O O Hf Hf Hf O O O Hf O Hf O Hf O Hf Hf Hf O O O Hf O O Hf Hf O O Hf Hf O O O Hf O O Hf O O Hf O O O O O Hf Hf O O Hf O O Hf O O Hf Hf O O O O O O O O O O O Hf O O O O O Dy O O P P Dy Dy O O O P O O O O O Dy O O P O O", "tags": "000110000011010101110110011001011111011101001111100011011110010010101010121212222212222122112112112121211122111211212122112212222111211211211122111111111111111111111111", "positions_angstrom": [[0.76, 0.581, 5.986], [4.452, 4.374, 8.152], [8.65, 3.185, 6.875], [4.462, 3.241, 11.986], [9.776, 4.688, 10.625], [4.683, 7.5, 6.686], [5.706, 1.906, 6.079], [0.191, 9.733, 6.693], [2.17, 0.05, 5.334], [8.631, 1.666, 6.286], [6.167, 6.922, 10.662], [4.591, 6.879, 10.321], [9.533, 9.768, 7.836], [4.108, 6.819, 16.576], [4.379, 6.017, 6.073], [0.181, 3.514, 11.43], [1.183, 1.844, 6.912], [1.664, 0.328, 11.091], [7.915, 1.814, 13.378], [8.197, 0.553, 12.475], [5.341, 3.475, 5.814], [5.734, 10.122, 9.336], [7.068, 4.475, 12.301], [3.704, 10.429, 7.589], [3.813, 7.754, 8.041], [6.842, 0.354, 11.596], [0.007, 6.144, 10.742], [9.352, 4.511, 7.479], [2.787, 3.875, 6.175], [0.964, 6.206, 13.968], [4.206, 8.718, 5.695], [3.14, 4.137, 14.493], [10.317, 10.07, 9.222], [7.44, 4.458, 13.866], [10.45, 5.018, 13.407], [8.432, 0.311, 15.695], [7.197, 1.58, 5.536], [6.462, 8.394, 11.236], [3.246, 4.296, 9.249], [8.389, 4.51, 11.362], [8.646, 0.603, 7.529], [3.736, 1.793, 12.193], [1.56, 3.396, 7.123], [2.054, 3.38, 8.668], [3.281, 7.139, 9.44], [2.354, 5.635, 14.634], [0.879, 7.435, 11.228], [3.256, 0.675, 11.13], [2.111, 7.917, 10.262], [7.62, 7.162, 7.834], [9.89, 1.242, 5.293], [4.726, 0.668, 8.619], [5.815, 9.823, 10.941], [4.243, 9.902, 11.429], [8.622, 8.436, 7.831], [0.139, 10.248, 10.798], [7.109, 6.74, 9.331], [3.755, 1.326, 9.714], [6.071, 3.291, 11.751], [9.582, 4.357, 9.075], [0.354, 4.46, 6.844], [2.056, 3.812, 12.973], [4.675, 0.869, 5.359], [4.265, 4.461, 6.528], [9.512, 0.672, 11.495], [3.661, 10.243, 5.964], [2.533, 5.74, 9.201], [8.454, 5.859, 7.25], [1.417, 7.107, 12.724], [5.608, 1.663, 7.696], [3.767, 3.96, 10.711], [6.298, 7.531, 6.947], [2.328, 5.058, 20.841], [6.507, 1.562, 24.705], [7.328, 6.876, 18.943], [5.068, 1.561, 23.179], [0.393, 3.297, 16.119], [10.324, 5.056, 23.175], [6.181, 10.31, 22.892], [8.951, 5.055, 24.643], [3.655, 6.816, 22.7], [10.319, 1.56, 23.176], [9.897, 3.308, 19.051], [5.066, 8.562, 23.185], [3.653, 10.314, 22.696], [7.654, 10.309, 24.277], [8.913, 3.301, 22.692], [3.39, 6.784, 20.6], [7.657, 6.808, 24.277], [7.657, 3.306, 24.275], [4.852, 10.336, 18.834], [2.329, 8.548, 20.739], [3.695, 8.566, 24.657], [0.842, 4.943, 19.428], [7.66, 1.53, 20.332], [8.907, 6.811, 22.692], [3.631, 10.258, 20.538], [8.723, 10.377, 20.627], [1.255, 8.561, 24.704], [10.008, 5.07, 21.04], [2.404, 6.811, 24.281], [8.672, 3.204, 20.623], [6.19, 3.309, 22.884], [10.18, 1.544, 21.053], [9.963, 10.23, 19.062], [3.67, 3.412, 20.526], [0.94, 3.308, 22.884], [6.512, 5.057, 24.705], [0.589, 1.543, 19.162], [5.874, 1.19, 16.773], [1.321, 8.71, 17.39], [2.406, 3.308, 24.278], [2.288, 3.062, 15.375], [1.948, 2.992, 19.535], [0.933, 6.81, 22.891], [4.87, 8.619, 20.949], [0.931, 10.312, 22.89], [8.705, 6.819, 20.467], [2.402, 10.312, 24.281], [8.947, 8.561, 24.647], [1.025, 4.743, 17.364], [6.038, 8.418, 19.126], [3.697, 1.561, 24.653], [3.662, 3.307, 22.696], [5.966, 5.189, 19.114], [6.182, 6.812, 22.893], [1.26, 5.058, 24.704], [10.318, 8.561, 23.177], [5.073, 5.058, 23.18], [2.032, 0.146, 19.386], [4.824, 3.608, 18.962], [10.017, 8.515, 21.047], [8.903, 10.311, 22.69], [4.869, 5.139, 21.047], [4.392, 1.558, 21.052], [6.507, 8.56, 24.707], [0.591, 1.583, 17.106], [4.767, 6.838, 19.111], [1.254, 1.564, 24.706], [7.524, 8.812, 20.438], [0.839, 8.564, 19.35], [10.108, 6.801, 19.093], [3.7, 5.06, 24.649], [8.947, 1.555, 24.65], [0.178, 6.71, 15.252], [8.472, 8.242, 15.379], [8.122, 5.988, 15.329], [8.958, 3.831, 16.046], [10.47, 8.747, 11.39], [5.162, 10.439, 17.218], [8.976, 9.602, 14.919], [1.94, 6.68, 16.754], [1.63, 10.394, 16.17], [2.043, 6.691, 19.001], [7.541, 4.817, 20.328], [4.358, 3.97, 13.415], [0.56, 3.619, 12.938], [6.084, 9.174, 17.227], [6.235, 5.343, 17.027], [3.826, 10.235, 16.502], [8.464, 9.728, 13.418], [0.026, 9.724, 14.896], [7.484, 2.292, 15.334], [5.959, 6.455, 14.904], [0.054, 2.63, 13.955], [5.122, 5.84, 15.997], [4.327, 4.533, 15.703], [6.397, 5.897, 11.856]]}, "structure_after_r2SCAN": {"cell_angstrom": [10.5, 10.5, 30.0], "elements": "Si O O Si Si Si Si O O Si Si O Si O O O O O O Si O O Si O O O O Si O Si O Si O O O O O O Si O O O Si O Si O Si Si O Si O Si Si O O Si O O O O O O O Si O Si O O O O O O O O O Hf Hf Hf O O O Hf O Hf O Hf O Hf Hf Hf O O O Hf O O Hf Hf O O Hf Hf O O O Hf O O Hf O O Hf O O O O O Hf Hf O O Hf O O Hf O O Hf Hf O O O O O O O O O O O Hf O O O O O Dy O O P P Dy Dy O O O P O O O O O Dy O O P O O", "tags": "000110000011010101110110011001011111011101001111100011011110010010101010121212222212222122112112112121211122111211212122112212222111211211211122111111111111111111111111", "positions_angstrom": [[0.76, 0.581, 5.986], [4.452, 4.374, 8.152], [8.65, 3.185, 6.875], [4.414, 3.359, 12.054], [9.689, 4.83, 10.598], [4.683, 7.5, 6.686], [5.706, 1.906, 6.079], [0.191, 9.733, 6.693], [2.17, 0.05, 5.334], [8.631, 1.666, 6.286], [6.097, 7.068, 10.649], [4.504, 7.144, 10.383], [9.533, 9.768, 7.836], [4.085, 7.561, 16.247], [4.379, 6.017, 6.073], [0.052, 3.766, 11.566], [1.183, 1.844, 6.912], [1.705, 0.382, 11.08], [8.073, 2.188, 13.185], [8.27, 0.832, 12.408], [5.341, 3.475, 5.814], [5.734, 10.149, 9.367], [6.998, 4.643, 12.273], [3.704, 10.429, 7.589], [3.813, 7.754, 8.041], [6.901, 0.498, 11.595], [-0.106, 6.304, 10.649], [9.352, 4.511, 7.479], [2.787, 3.875, 6.175], [1.171, 6.616, 13.788], [4.206, 8.718, 5.695], [3.301, 4.529, 14.63], [10.329, 10.074, 9.216], [7.441, 4.787, 13.821], [10.542, 5.408, 13.512], [8.564, 0.859, 15.68], [7.197, 1.58, 5.536], [6.519, 8.498, 11.267], [3.245, 4.308, 9.254], [8.267, 4.717, 11.271], [8.646, 0.603, 7.529], [3.676, 1.912, 12.24], [1.56, 3.396, 7.123], [2.054, 3.38, 8.668], [3.233, 7.206, 9.418], [2.39, 5.93, 14.619], [0.859, 7.556, 11.05], [3.287, 0.767, 11.158], [1.967, 8.06, 9.97], [7.62, 7.162, 7.834], [9.89, 1.242, 5.293], [4.726, 0.668, 8.619], [5.872, 9.936, 10.984], [4.315, 10.043, 11.518], [8.622, 8.436, 7.831], [0.171, 10.33, 10.778], [7.04, 6.809, 9.328], [3.791, 1.371, 9.726], [6.024, 3.401, 11.826], [9.582, 4.357, 9.075], [0.354, 4.46, 6.844], [2.031, 4.004, 12.988], [4.675, 0.869, 5.359], [4.265, 4.461, 6.528], [9.572, 0.827, 11.408], [3.661, 10.243, 5.964], [2.55, 5.763, 9.263], [8.454, 5.859, 7.25], [1.697, 7.138, 12.378], [5.608, 1.663, 7.696], [3.756, 4.024, 10.734], [6.298, 7.531, 6.947], [2.377, 6.292, 20.699], [6.528, 2.789, 24.54], [7.359, 8.039, 18.794], [5.09, 2.788, 23.015], [0.481, 4.447, 16.066], [10.345, 6.284, 23.01], [6.202, 11.537, 22.728], [8.972, 6.282, 24.479], [3.676, 8.044, 22.535], [10.34, 2.788, 23.012], [9.961, 4.536, 18.906], [5.087, 9.789, 23.02], [3.674, 11.541, 22.532], [7.675, 11.536, 24.112], [8.934, 4.528, 22.527], [3.435, 8.009, 20.408], [7.678, 8.036, 24.113], [7.678, 4.533, 24.11], [4.921, 11.507, 18.608], [2.401, 9.772, 20.533], [3.716, 9.793, 24.492], [0.903, 6.166, 19.291], [7.721, 2.74, 20.123], [8.928, 8.038, 22.528], [3.724, 11.48, 20.348], [8.768, 11.581, 20.459], [1.276, 9.788, 24.54], [10.049, 6.31, 20.88], [2.425, 8.038, 24.117], [8.717, 4.41, 20.454], [6.211, 4.536, 22.719], [10.212, 2.766, 20.907], [10.038, 11.433, 18.932], [3.707, 4.624, 20.361], [0.961, 4.536, 22.72], [6.533, 6.284, 24.54], [0.646, 2.75, 19.04], [6.033, 2.189, 16.505], [1.482, 9.961, 17.233], [2.427, 4.536, 24.114], [2.406, 3.512, 15.52], [1.992, 4.228, 19.386], [0.954, 8.038, 22.726], [4.932, 9.814, 20.767], [0.952, 11.539, 22.726], [8.765, 8.048, 20.296], [2.423, 11.539, 24.116], [8.968, 9.788, 24.483], [1.107, 5.928, 17.231], [6.078, 9.583, 18.928], [3.718, 2.788, 24.489], [3.683, 4.534, 22.531], [6.002, 6.378, 18.981], [6.203, 8.039, 22.729], [1.281, 6.285, 24.54], [10.339, 9.789, 23.012], [5.094, 6.285, 23.016], [2.118, 1.417, 19.281], [4.848, 4.81, 18.801], [10.06, 9.729, 20.897], [8.924, 11.539, 22.526], [4.914, 6.371, 20.875], [4.462, 2.78, 20.888], [6.528, 9.787, 24.543], [0.475, 2.719, 17.024], [4.789, 8.03, 18.881], [1.275, 2.791, 24.541], [7.581, 10.025, 20.215], [0.908, 9.789, 19.142], [10.158, 8.038, 18.921], [3.722, 6.287, 24.485], [8.968, 2.783, 24.485], [0.488, 7.52, 14.872], [8.72, 8.79, 15.509], [8.052, 6.643, 15.148], [9.04, 4.776, 15.968], [10.487, 8.849, 11.439], [5.192, 11.529, 16.978], [9.148, 10.149, 14.946], [1.953, 7.884, 16.531], [1.646, 11.702, 15.864], [2.09, 7.89, 18.808], [7.571, 6.002, 20.188], [4.356, 4.115, 13.485], [0.545, 3.948, 13.026], [6.012, 10.2, 16.989], [6.3, 6.354, 16.871], [3.844, 11.413, 16.291], [8.553, 10.106, 13.474], [0.174, 10.396, 14.833], [7.848, 2.895, 15.144], [5.942, 7.026, 14.601], [-0.0, 3.078, 14.157], [5.143, 6.568, 15.804], [4.486, 5.167, 15.674], [6.229, 5.996, 11.814]]}, "notes_on_the_results": {"known_limit": "Where our DFT code holds a lanthanide's 4f shell in the core, it uses pslibrary's PAW files with an added f projector. That projector was set by agreement with VASP, so a repeat in VASP isn't wholly independent. "}, "run_times": ["melt and quench of 2 cells with the learned potential PET-MAD, 64 runs (168 atoms): 2,572 to 6,268 s each on 4 vCPUs (AMD EPYC, Intel Xeon).", "r²SCAN relaxation in our DFT code, 128 runs (168 atoms): 143 to 1,090 s each on 16 vCPUs (AMD EPYC, Intel Xeon).", "HSE06 single point in our DFT code, 4 runs (168 atoms): 658 to 1,428 s each on 16 vCPUs (AMD EPYC, Intel Xeon)."]}